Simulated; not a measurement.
{"formula": "Au2PbP2", "space_group": "Cmcm", "property": "plasma frequency and Fermi velocity", "method": {"name": "r²SCAN", "program": "The DFT code and BoltzTraP2 26.3.1", "known_error": "In our tests on 28 metals, its plasma frequencies missed the measured ones by 13% in the median and were mostly too high, most of all in the magnets Fe and FeSn, at 1.7 and 2.6 times the measured."}, "notes": ["BoltzTraP2 interpolated the bands from 463 irreducible k-points. The sums over the Fermi surface are at 300 K, without spin–orbit coupling. The plasma frequency is Drude's, unscreened. All electrons are taken to have one mean free path λ, which isn't calculated. Correlations that make electrons heavier are left out."], "structure": {"cell": {"a": 3.281, "b": 11.45, "c": 11.264}, "sites": [["Au", "4a", 0, 0, 0], ["Au", "4c", 0, 0.2232, 0.25], ["Pb", "4c", 0, 0.4758, 0.25], ["P", "8f", 0, 0.2014, 0.0436]], "relaxed_in": "r²SCAN", "starting_structure": "a measured one from the Crystallography Open Database"}, "values": {"plasma_frequency_eV": 5.04, "rms_fermi_velocity_1e5_m_per_s": 7.75, "resistivity_times_mean_free_path_1e-16_ohm_m2": 15.9, "lowest_plasma_frequency_eV": 4.75, "highest_plasma_frequency_eV": 5.35, "resistivity_times_mean_free_path_along_best_axis_1e-16_ohm_m2": 13.2, "resistivity_times_mean_free_path_along_worst_axis_1e-16_ohm_m2": 19.4}, "ground_state": {"method": "r²SCAN", "program": "dft", "energy_above_hull_meV_per_atom": 0, "magnetic_order": "none"}, "notes_on_the_results": {"notes": ["The plasma frequency is 5.35 eV along a, 5.01 along c and 4.75 along b, with a root mean square of 5.04. On their own k-mesh, these sums have 0.34 states per eV and atom at the Fermi level.", "The resistivity times λ is 13.2 × 10⁻¹⁶ Ω m² along a, 16.4 along c and 19.4 along b, with a harmonic mean of 15.9."]}, "run_times": {"this_property": ["r²SCAN single point with band energies, 5 runs (10 atoms, 240 k-points): from 10 s (bands at 80 k-points) to 23 s (bands at 320 k-points) on 16 vCPUs (AMD EPYC), summing to 90 s.", "BoltzTraP2, band interpolation and Boltzmann transport, 3 runs (10 atoms): from 11 s (4 bands, 80 irreducible k-points) to 12 s (5 bands, 463 irreducible k-points) on 4 vCPUs (AMD EPYC), summing to 35 s.", "Together these used 26 vCPU-minutes."]}}